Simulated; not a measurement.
{"formula": "Tl2PbOsO6", "space_group": "R-3", "property": "band gap", "method": {"name": "HSE06, without phonons or spin–orbit coupling, but for the values that name the coupling", "program": "dft", "known_error": "In our tests on 13 compounds of Ru, Rh or Os without moments, to which it gave under 2.3 eV, HSE06's gap was always wider than the measured one, by 0.35 eV on average."}, "notes": ["The change that spin–orbit coupling makes to the gap is from HSE06 made self-consistent with it.", "Coordinates of k are in the reciprocal axes of the conventional cell.", "The remaining notes are on the crystal's structure and ground state.", "The ground state's two gaps alone don't show whether spin–orbit coupling has inverted the bands."], "caution": "Some of these results are doubtful; see the notes after them.", "structure": {"cell": {"a": 6.188, "c": 13.946}, "sites": [["Tl", "6c", 0, 0, 0.2524], ["Pb", "3a", 0, 0, 0], ["Os", "3b", 0, 0, 0.5], ["O", "18f", 0.0657, 0.4535, 0.2445]], "relaxed_in": "r²SCAN", "starting_structure": "a calculated one, made by putting other elements into a structure from the Materials Project or the Crystallography Open Database and relaxing it with the learned potential PET-OMat"}, "values": {"band_gap_eV": 0.56, "gap_type": "indirect", "valence_top_at": "zone-boundary point k = (0, 0, 1.5)", "conduction_bottom_at": "Γ", "least_direct_gap_eV": 0.86, "least_direct_gap_at": "zone-boundary point k = (0.5, 0, 0.5)", "band_gap_with_spin_orbit_eV": 0.41, "least_direct_gap_with_spin_orbit_eV": 0.77}, "ground_state": {"method": "r²SCAN", "program": "dft", "energy_above_hull_meV_per_atom": 55, "band_gap_eV": 0.26, "band_gap_with_spin_orbit_eV": 0.14, "magnetic_order": "none"}, "notes_on_the_results": {"notes": ["In so narrow a gap the coupling may have inverted the bands, which this calculation doesn't check."]}, "run_times": {"this_property": ["HSE06 single point with band energies, 2 runs (10 atoms, 98 k-points): 26 s (bands at 3 k-points) and 26 s (bands at 9 k-points) on 16 vCPUs (AMD EPYC).", "HSE06 single point (10 atoms, 98 k-points): 14 s on 16 vCPUs (AMD EPYC).", "HSE06+SOC single point with band energies, 2 runs (10 atoms, 98 k-points): 1.7 min (bands at 1 k-point) and 2.4 min (bands at 9 k-points) on 16 vCPUs.", "Together these used 83 vCPU-minutes."]}}